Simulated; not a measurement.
{"formula": "Ca4Nb2O9", "space_group": "P2_1/c", "property": "spin–orbit splittings at the band edges", "method": {"name": "r²SCAN with spin–orbit coupling", "program": "dft", "known_error": "In our tests on 11 semiconductors with no atom heavier than tellurium, r²SCAN's split-off energies were typically 5% under the measured ones (in Carrier and Wei, arXiv:cond-mat/0403409), while its gaps are usually too narrow, and its spin splittings have had only one test against measurement (Sakano et al., arXiv:1205.3005)."}, "notes": ["The bands, and so the gap, were made self-consistent with spin–orbit coupling, with no atom moved.", "The crystal has an inversion, which with time reversal keeps every level twofold, so no band's spins are split.", "Coordinates of k are in the reciprocal axes of the conventional cell.", "The remaining notes are on the crystal's structure and ground state.", "A crystal with this formula and space group has been made, but this one began from another, predicted structure, and needn't have the same arrangement of atoms.", "In a wide-gap oxide of Ti, V, Nb, Ta, Mo or W, the gap in r²SCAN is typically 0 to 15% below the measured edge of absorption, by our tests."], "structure": {"cell": {"a": 7.925, "b": 5.793, "c": 18.387, "beta": 114.97}, "sites": [["Ca", "4e", 0.0777, 0.0687, 0.8338], ["Ca", "4e", 0.1596, 0.005, 0.6656], ["Ca", "4e", 0.2581, 0.5549, 0.0106], ["Ca", "4e", 0.4111, 0.0519, 0.1636], ["Nb", "2a", 0, 0, 0], ["Nb", "2b", 0.5, 0, 0], ["Nb", "4e", 0.3196, 0.517, 0.8308], ["O", "4e", 0.1066, 0.2122, 0.5549], ["O", "4e", 0.1531, 0.0483, 0.3804], ["O", "4e", 0.1466, 0.6665, 0.6001], ["O", "4e", 0.1834, 0.1751, 0.2421], ["O", "4e", 0.207, 0.7058, 0.2793], ["O", "4e", 0.2226, 0.5375, 0.4683], ["O", "4e", 0.4602, 0.1962, 0.9048], ["O", "4e", 0.4679, 0.0444, 0.6969], ["O", "4e", 0.4904, 0.7167, 0.9363]], "relaxed_in": "r²SCAN", "starting_structure": "a calculated one from the Materials Project"}, "values": {"r²SCAN_gap_without_the_coupling_eV": 3.57, "r²SCAN_gap_with_the_coupling_eV": 3.56, "valence_top_at": "near k = (0.08, 0.21, −0.17)", "conduction_bottom_at": "Γ", "valence_spin_splitting_meV": 0, "valence_spin_splitting_coefficient_α_eV_Å": 0, "conduction_spin_splitting_meV": 0, "conduction_spin_splitting_coefficient_α_eV_Å": 0}, "ground_state": {"method": "r²SCAN", "program": "dft", "energy_above_hull_meV_per_atom": 15, "magnetic_order": "none"}, "notes_on_the_results": {"notes": ["Without the coupling, neither edge is a threefold level that lies clear of the other bands, so no split-off energy is given.", "The remaining notes are on the crystal's structure and ground state.", "The crystal lies 15 meV per atom above another structure of this formula, one from the Materials Project in space group P2_1/c too but with its atoms arranged differently."]}, "run_times": {"this_property": ["r²SCAN+SOC single point with band energies (60 atoms, 12 k-points, with a search for the band edges over many further k-points): 55 s on 16 vCPUs (AMD EPYC)."]}}